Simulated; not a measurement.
{"material": "amorphous Zr₆₄Si₃₆ oxide", "family": "amorphous high-κ oxides", "design": {"base": "Zr", "second": "Si", "second_percent": 36, "third": null, "third_percent": 0, "fourth": null, "fourth_percent": 0, "nitrogen": 0}, "nominal_atomic_percent": {"O": 66.67, "Si": 12.0, "Zr": 21.33}, "method": "One cell of this glass, which learned potentials quenched from the melt and DFT then relaxed. One cell's values scatter about the glass's. Springs kept the hot anions from pairing. So fast a quench leaves more disorder than a real glass has, and the composition may really crystallise or unmix. VASP then calculated the cells in r²SCAN+rVV10 at one k-point, without spin. A cell counts as relaxed if no force is over 0.15 eV/Å. A learned potential proposes how the ions follow a strain or a field, and directions in which it slides are pinned. That can leave one cell's modulus a fifth too high. The moduli are Voigt's averages, an upper bound. Neighbours are counted within 1.32 times the cation's usual distance to its three nearest anions, and their means are over the cations. The mean bond length averages each kind of bond's median. The formation energy is from the elements' crystals and molecules, whose runs had their own cutoff and k-meshes, with no correction. The electrons' responses are plain r²SCAN's. The spectrum is of independent electrons on a finer mesh, with the empty bands raised by HSE06's shift. Tauc's line is fitted where α is 30,000 to 200,000 per cm, and no gap is given where it ends well below the cells' lowest transitions. The index is at 633 nm, from ε∞ in a finite field, with that spectrum's dispersion.", "check_against_measurements": {"summary": "Against measurements on dense films and bulk glasses of oxides and oxynitrides, this method's mean error, and its root-mean-square error in a change, were: density 1% low and 5% (45 cases); Young's modulus 18% low and 21% (29 cases); index 1% high and 3% (34 cases); dielectric constant κ 3% low and 37% (76 cases); Tauc gap 13% low and 23% (31 cases, and 1 with no value). Over amorphous materials of all sorts, they were 1% high and 2% for 50 bond lengths, and 1% high and 13% for 53 coordination numbers. No formation energy or thermal conductivity was compared.", "properties": {"density": {"bar": "met", "least_change_taken_as_resolved": "12%"}, "Young's modulus": {"bar": "missed, with an error in a change of 21% (23% among films), against a bar of 11% and 64% for predicting no change", "least_change_taken_as_resolved": "26%"}, "refractive index": {"bar": "missed, with an error in a change of 4.1% among films, against a bar of 3.5% and 19% for predicting no change", "least_change_taken_as_resolved": "7%"}, "dielectric constant κ": {"bar": "missed, with an error in a change of 37% (45% among films), against a bar of 15% and 90% for predicting no change", "least_change_taken_as_resolved": "57%"}, "Tauc gap": {"bar": "missed, with an error in a change of 23%, against a bar of 9% and 39% for predicting no change", "least_change_taken_as_resolved": "26%"}, "mean bond length": {"bar": "missed, with an error in a change of 2.7% among films, against a bar of 2% and 22% for predicting no change", "least_change_taken_as_resolved": "4%"}, "mean coordination number": {"bar": "missed, with an error in a change of 13% (15% among films), against a bar of 10% and 69% for predicting no change", "least_change_taken_as_resolved": "17%"}}}, "known_limit": "In the comparison with measurements, five of nine films with much La or Zr had a calculated κ of 1.6 to 1.8 times the measured one, though two of LaLuO₃ had a third too little. So a rise in κ that comes from adding either may not be real.", "atoms_in_the_cell": {"O": 66, "Si": 12, "Zr": 21}, "density_g_per_cm3": 4.39, "youngs_modulus_gpa": 115.003, "mean_coordination": 5.576, "mean_bond_length_angstrom": 2.007, "formation_energy_ev_per_atom": -3.378, "static_dielectric_constant": 14.608, "refractive_index": 1.951, "tauc_gap_ev": 5.489, "bulk_modulus_gpa": 90.025, "shear_modulus_gpa": 44.676, "electronic_dielectric_constant": 3.701, "hse06_gap_between_levels_at_gamma_ev": 5.651, "failures": [], "structure_from_the_learned_potential": {"cubic_cell_side_angstrom": 10.788, "positions_angstrom": {"O": [[7.894, 1.747, 5.696], [7.484, 8.421, 9.859], [2.789, 8.747, 2.263], [2.442, 2.777, 10.585], [0.686, 4.363, 1.413], [10.117, 8.533, 4.881], [5.297, 0.274, 5.69], [1.143, 4.496, 3.898], [10.271, 0.862, 4.404], [1.764, 1.326, 5.935], [8.287, 2.517, 2.825], [9.813, 3.47, 4.979], [7.279, 4.36, 0.574], [5.748, 2.925, 9.976], [8.87, 5.232, 2.73], [9.563, 1.796, 9.609], [5.772, 6.415, 3.618], [10.495, 8.54, 8.603], [3.487, 1.655, 8.037], [2.177, 0.103, 1.477], [5.482, 5.556, 6.519], [9.423, 10.361, 10.491], [7.399, 4.384, 5.424], [8.636, 3.709, 7.422], [0.142, 10.285, 6.638], [4.781, 2.669, 4.832], [3.575, 5.416, 4.744], [4.587, 4.033, 1.041], [1.33, 10.482, 9.531], [5.505, 7.442, 8.129], [3.12, 6.634, 7.181], [1.939, 7.401, 4.653], [0.105, 6.9, 2.937], [1.46, 10.132, 4.187], [5.659, 10.281, 8.509], [6.128, 1.033, 3.161], [7.682, 7.935, 2.607], [1.212, 6.034, 8.738], [2.183, 3.718, 6.869], [4.011, 10.077, 10.546], [7.666, 1.696, 0.262], [5.824, 6.744, 0.478], [9.873, 4.543, 9.862], [6.762, 1.763, 8.184], [7.598, 9.997, 4.947], [6.293, 4.16, 2.923], [2.738, 3.157, 2.43], [3.661, 5.278, 9.352], [6.911, 4.977, 8.865], [5.074, 8.886, 3.195], [6.174, 9.753, 0.852], [8.689, 0.06, 1.896], [9.096, 6.608, 7.921], [1.032, 7.41, 0.286], [0.835, 2.007, 8.352], [9.421, 7.353, 0.696], [7.647, 7.434, 5.991], [0.277, 9.246, 1.881], [10.297, 2.065, 1.123], [4.541, 1.567, 0.966], [3.203, 7.86, 9.549], [0.015, 6.244, 5.7], [3.715, 0.543, 3.539], [2.843, 5.914, 2.271], [8.55, 10.077, 7.59], [4.769, 7.909, 5.515]], "Si": [[0.695, 0.269, 5.308], [2.091, 2.157, 7.308], [1.621, 9.896, 2.625], [8.513, 3.243, 5.859], [2.754, 6.47, 8.81], [0.305, 7.327, 4.507], [1.939, 4.597, 2.467], [4.709, 6.968, 6.814], [3.462, 2.846, 1.024], [9.157, 1.013, 0.505], [4.938, 1.129, 4.381], [0.017, 7.648, 1.533]], "Zr": [[8.382, 0.733, 3.802], [7.531, 5.652, 7.092], [7.134, 5.902, 2.064], [5.533, 8.637, 9.814], [5.392, 5.059, 10.25], [4.861, 1.192, 9.325], [8.063, 9.079, 0.832], [3.702, 7.254, 3.57], [7.826, 3.153, 9.363], [9.964, 3.693, 2.949], [9.422, 8.419, 6.807], [4.443, 10.382, 1.927], [2.131, 9.251, 10.705], [6.883, 0.237, 6.895], [10.28, 6.659, 9.537], [10.422, 0.019, 8.616], [0.394, 3.089, 10.302], [5.398, 4.506, 4.678], [6.648, 8.305, 4.346], [6.404, 2.704, 1.563], [1.823, 5.259, 5.728]]}}, "structure_relaxed_by_dft": {"cubic_cell_side_angstrom": 10.777, "positions_angstrom": {"O": [[7.882, 1.741, 5.69], [7.489, 8.411, 9.842], [2.781, 8.747, 2.246], [2.447, 2.766, 10.571], [0.696, 4.357, 1.413], [10.092, 8.534, 4.847], [5.294, 0.233, 5.679], [1.147, 4.5, 3.902], [10.273, 0.894, 4.373], [1.769, 1.338, 5.921], [8.268, 2.517, 2.824], [9.809, 3.471, 4.975], [7.265, 4.351, 0.574], [5.73, 2.942, 9.946], [8.869, 5.222, 2.719], [9.562, 1.794, 9.622], [5.765, 6.41, 3.627], [10.473, 8.541, 8.579], [3.488, 1.655, 8.018], [2.172, 0.118, 1.458], [5.468, 5.538, 6.524], [9.417, 10.344, 10.479], [7.385, 4.378, 5.421], [8.631, 3.697, 7.421], [0.122, 10.289, 6.61], [4.781, 2.652, 4.859], [3.567, 5.415, 4.744], [4.586, 4.035, 1.037], [1.334, 10.458, 9.511], [5.506, 7.412, 8.137], [3.116, 6.632, 7.175], [1.933, 7.406, 4.652], [0.113, 6.881, 2.928], [1.458, 10.127, 4.179], [5.656, 10.263, 8.503], [6.124, 1.022, 3.171], [7.662, 7.926, 2.601], [1.196, 6.045, 8.714], [2.179, 3.726, 6.879], [4.013, 10.076, 10.528], [7.648, 1.685, 0.258], [5.824, 6.736, 0.481], [9.866, 4.541, 9.856], [6.758, 1.752, 8.191], [7.609, 9.978, 4.951], [6.281, 4.154, 2.926], [2.747, 3.151, 2.436], [3.635, 5.251, 9.342], [6.918, 4.98, 8.865], [5.062, 8.878, 3.195], [6.175, 9.749, 0.854], [8.677, 0.059, 1.892], [9.092, 6.6, 7.892], [1.04, 7.389, 0.276], [0.829, 1.997, 8.34], [9.416, 7.341, 0.69], [7.626, 7.434, 5.992], [0.276, 9.23, 1.872], [10.287, 2.064, 1.137], [4.55, 1.568, 0.966], [3.208, 7.844, 9.542], [10.777, 6.25, 5.693], [3.702, 0.551, 3.527], [2.846, 5.917, 2.27], [8.536, 10.07, 7.591], [4.77, 7.901, 5.518]], "Si": [[0.696, 0.287, 5.29], [2.089, 2.162, 7.303], [1.616, 9.904, 2.613], [8.505, 3.238, 5.855], [2.744, 6.458, 8.802], [0.299, 7.328, 4.494], [1.945, 4.594, 2.473], [4.706, 6.956, 6.814], [3.467, 2.842, 1.023], [9.149, 1.011, 0.502], [4.929, 1.116, 4.387], [0.027, 7.628, 1.525]], "Zr": [[8.371, 0.728, 3.801], [7.52, 5.649, 7.092], [7.125, 5.888, 2.064], [5.532, 8.631, 9.806], [5.379, 5.059, 10.226], [4.856, 1.194, 9.323], [8.063, 9.065, 0.833], [3.699, 7.255, 3.571], [7.815, 3.15, 9.36], [9.965, 3.676, 2.943], [9.406, 8.416, 6.779], [4.444, 10.372, 1.925], [2.138, 9.235, 10.692], [6.876, 0.23, 6.9], [10.25, 6.649, 9.52], [10.413, 0.015, 8.604], [0.401, 3.085, 10.293], [5.383, 4.498, 4.685], [6.64, 8.297, 4.348], [6.408, 2.697, 1.573], [1.811, 5.269, 5.739]]}}, "run_times": ["melt and quench on the learned potential PET-MAD-S 1.6 (with VASP's single points, to correct its pressure), 6 runs (99 to 102 atoms): 3,391 to 7,333 s each on 4 vCPUs (AMD EPYC, Intel Xeon).", "r²SCAN+rVV10 relaxation in VASP, 6 runs (99 to 102 atoms): 385 to 1,460 s each on 16 vCPUs (AMD EPYC).", "r²SCAN response to a field in VASP, 4 runs (99 to 102 atoms): 838 to 2,083 s each on 16 vCPUs (AMD EPYC, Intel Xeon).", "r²SCAN+rVV10 force constants in VASP, 4 runs (99 to 102 atoms): 378 to 814 s each on 16 vCPUs (AMD EPYC, Intel Xeon).", "r²SCAN+rVV10 elastic constants in VASP, 6 runs (99 to 102 atoms): 759 to 1,313 s each on 16 vCPUs (AMD EPYC).", "HSE06 levels in VASP, 4 runs (99 to 102 atoms): 153 to 330 s each on 16 vCPUs (AMD EPYC, Intel Xeon).", "r²SCAN optical spectrum in VASP, 4 runs (99 to 102 atoms): 427 to 929 s each on 16 vCPUs (AMD EPYC, Intel Xeon)."]}